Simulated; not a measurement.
{"formula": "BaTe", "space_group": "Pm-3m", "property": "Seebeck coefficient against doping and temperature", "of": {"carriers": "electrons"}, "method": {"name": "Boltzmann equation at a constant relaxation time, on HSE06's bands with spin–orbit coupling, as our own script fitted them to its levels and r²SCAN's", "program": "The DFT code and BoltzTraP2 26.3.1", "known_error": "In our only tests with gaps over 1 eV in r²SCAN, on three oxides and TiCoSb, whose gaps reach 2.2 eV, it fell short of all 14 measured coefficients, typically by a third."}, "notes": ["BoltzTraP2 interpolated the bands from 198 k-points that symmetry leaves distinct, and misses further points near the edges by about 1 meV.", "Each mass is that of one parabolic band with as many electrons and the same conductivity or Seebeck coefficient.", "While one sign of carrier conducts, the coefficient depends on how the relaxation time changes with energy, and not on its length. The second set of values has scattering in proportion to the density of states, which in doped crystals missed measurements by more, nearly always falling short, and sometimes had the wrong sign.", "Doping only moves the Fermi level in the static crystal's bands, which is crude at 10²¹ per cm³. Phonon drag and polarons are left out, and whether the crystal can be so doped or so heated isn't calculated.", "The remaining notes are on the crystal's structure and ground state.", "A real form can lie above another if it is made at high pressure or temperature. DFT can also misrank two forms, as r²SCAN puts rutile above anatase, and hcp Co above bcc.", "Without spin–orbit coupling, a narrow gap in r²SCAN+rVV10 of a compound of Sb, Te, Hg or Tl can be too wide as well as too narrow."], "caution": "Some of these results are doubtful; see the notes after them.", "structure": {"cell": {"a": 4.211}, "sites": [["Ba", "1a", 0, 0, 0], ["Te", "1b", 0.5, 0.5, 0.5]], "relaxed_in": "r²SCAN+rVV10", "starting_structure": "a calculated one from the Materials Project"}, "values": {"net_doping_per_cm3": [1e+18, 1e+19, 1e+20, 1e+21], "seebeck_coefficient_microvolt_per_K": {"300 K": [-447, -253, -93, -36], "600 K": [-543, -346, -167, -69], "900 K": [-608, -412, -226, -98]}, "seebeck_coefficient_with_scattering_by_density_of_states_microvolt_per_K": {"300 K": [-394, -205, -59, -14], "600 K": [-484, -288, -111, -25], "900 K": [-537, -340, -153, -38]}, "conductivity_over_relaxation_time_1e18_per_ohm_m_s": {"300 K": [0.078, 0.78, 7.3, 60], "600 K": [0.073, 0.73, 7.0, 59], "900 K": [0.069, 0.69, 6.7, 58]}, "undoped_seebeck_coefficient_microvolt_per_K": {"900 K": 43}, "undoped_seebeck_coefficient_with_scattering_by_density_of_states_microvolt_per_K": {"900 K": -207}, "undoped_conductivity_over_relaxation_time_1e18_per_ohm_m_s": {"900 K": 0.0017}, "undoped_carriers_of_each_sign_per_cm3": {"900 K": 1.2e+16}, "fermi_level_above_the_conduction_band_bottom_eV": {"300 K": [-0.07, 0.0, 0.1, 0.39], "600 K": [-0.2, -0.07, 0.08, 0.38], "900 K": [-0.35, -0.17, 0.04, 0.36]}, "conductivity_mass_in_electron_masses": {"300 K": [0.36, 0.36, 0.38, 0.47], "600 K": [0.38, 0.39, 0.4, 0.47], "900 K": [0.41, 0.41, 0.42, 0.49]}, "seebeck_mass_in_electron_masses": {"300 K": [0.7, 0.7, 0.71, 1.2], "600 K": [0.73, 0.74, 0.77, 1.2], "900 K": [0.81, 0.82, 0.86, 1.2]}, "highest_power_factor_over_relaxation_time_1e10_W_per_m_K2_s": {"300 K": 8.0, "600 K": 28, "900 K": 56}, "doping_at_that_power_factor_per_cm3": {"300 K": 9e+20, "600 K": 1e+21, "900 K": 1e+21}, "seebeck_coefficient_at_that_power_factor_microvolt_per_K": {"300 K": -39, "600 K": -70, "900 K": -98}, "with_a_coefficient_of_at_least_100_microvolt_per_K": {"highest_power_factor_over_relaxation_time_1e10_W_per_m_K2_s": {"300 K": 6.8, "600 K": 24, "900 K": 56}, "doping_at_that_power_factor_per_cm3": {"300 K": 5e+19, "600 K": 4e+20, "900 K": 9e+20}, "seebeck_coefficient_at_that_power_factor_microvolt_per_K": {"300 K": -136, "600 K": -101, "900 K": -102}}, "gap_of_these_bands_eV": 1.42}, "ground_state": {"method": "r²SCAN+rVV10", "program": "dft", "energy_above_hull_meV_per_atom": 140, "magnetic_order": "none"}, "notes_on_the_results": {"notes": ["The bands are r²SCAN's, corrected by a fit to HSE06's own levels at 58 k-points. Near the edges the fit misses a point that is left out of it by about 1 meV, on average.", "The bands have a gap of 1.42 eV, against a gap of 1.12 eV in r²SCAN with spin–orbit coupling.", "Within 0.3 eV of their bottom, the conduction bands have minima at Γ (one valley, shared by 2 bands) and at M (3 valleys, 0.26 eV higher). Valleys with a barrier of under 15 meV between them count as one.", "The undoped values hang on the gap, and the coefficient above all on the assumption that electrons and holes have the same relaxation time. At 900 K the two sets disagree even in its sign, so the bands alone don't settle it. At 900 K they hold only for a perfect crystal, since a real one's defects can outnumber so few carriers. At 300 and 600 K the gap is too wide for the sums to give them.", "The highest power factor is sought among the dopings of 10¹⁷ to 10²¹ per cm³ that give the coefficient the carriers' own sign, and leave the Fermi level within 0.5 eV of the gap. At 900 K it is still rising at one of those limits. At 300, 600 and 900 K its coefficient is under 100 μV/K in size, so the carriers' own conduction of heat would leave a poor thermoelectric.", "The remaining notes are on the crystal's structure and ground state.", "The crystal lies 140 meV per atom above another structure of this formula, a measured one (COD 9008602) in space group Fm-3m."]}, "run_times": {"this_property": ["r²SCAN single point, 2 runs (2 atoms): 5 s (128 k-points) and 6 s (500 k-points) on 4 vCPUs (AMD EPYC).", "r²SCAN single point with band energies, 2 runs (2 atoms, 128 k-points): 5 s (bands at 12 k-points) and 6 s (bands at 48 k-points) on 4 vCPUs (AMD EPYC).", "r²SCAN+SOC single point with band energies, 6 runs (2 atoms, 128 k-points): from 8 s (bands at 3 k-points) to 17 s (bands at 63 k-points) on 4 vCPUs (Intel Xeon), summing to 75 s.", "Gaussian-process model of a hybrid's correction to the bands, 3 runs: 1 to 2 s each on 4 vCPUs (AMD EPYC), summing to 4 s.", "HSE06+SOC single point with band energies, 2 runs (2 atoms, 5×5×5 k-mesh, light settings): 20 s (bands at 28 k-points) and 42 s (bands at 20 k-points) on 16 vCPUs (Intel Xeon).", "BoltzTraP2, band interpolation and Boltzmann transport (2 atoms, 5 bands, 198 irreducible k-points): 11 s on 4 vCPUs (AMD EPYC).", "BoltzTraP2, band interpolation and search for valleys (2 atoms, 5 bands, 198 irreducible k-points): 11 s on 4 vCPUs (AMD EPYC).", "Together these used 25 vCPU-minutes."]}}